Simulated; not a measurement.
{"formula": "Y12Pd6In", "space_group": "Im-3", "property": "relaxed structure and formation energy", "method": {"name": "r²SCAN", "program": "dft", "known_error": "On alloys and other crystals with few anions or none in our tests, it missed measured formation enthalpies by 0.05 eV per atom and volumes by 1.5% on average. Its competing phases and elements may have used any of our builds. Put on one zero, their energies agreed within 0.13 meV per atom in nine of ten, but about one magnetic run in fifty ended in another state."}, "notes": ["A learned potential took the relaxation's first steps, and DFT finished it. No distortion of lower symmetry was looked for, except any that an order of spins or orbitals brings, so the crystal may be unstable against one.", "The hull is built from a list of measured and predicted phases of these elements, in the same method. Most of those were relaxed by a learned potential and then loosely by DFT, which in a few left the potential's cell as it was.", "In our tests the cohesive energies of 22 transition metals missed by 0.4 eV per atom on average, and a compound carries its elements' errors in proportion.", "The states at the Fermi level are averaged over about 0.1 eV.", "The formation energy is relative to hcp Y (ferromagnetic in r²SCAN, unlike the real metal; the moments lower that metal by about 40 meV per Y atom), fcc Pd (ferromagnetic in r²SCAN, unlike the real metal; the moments lower that metal by about 10 meV per Pd atom) and tetragonal In.", "Our list of phases has no other structure of this formula, so none was compared."], "structure": {"cell": {"a": 9.973}, "sites": [["Y", "24g", 0, 0.1828, 0.2986], ["Pd", "12e", 0.1365, 0, 0.5], ["In", "2a", 0, 0, 0]], "relaxed_in": "r²SCAN", "before_relaxation": {"source": "a calculated one from the Alexandria database", "space_group": "Im-3", "cell": {"a": 9.996}, "sites": [["Y", "24g", 0, 0.1832, 0.2966], ["Pd", "12e", 0.1363, 0, 0.5], ["In", "2a", 0, 0, 0]]}}, "values": {"formation_energy_eV_per_atom": -0.661, "energy_above_hull_meV_per_atom": 16, "cohesive_energy_eV_per_atom": 4.68, "band_gap_eV": 0.0, "states_at_fermi_level_per_eV_per_atom": 0.81, "unenhanced_sommerfeld_coefficient_mJ_per_K2_per_mol_of_atoms": 1.91, "density_g_per_cm3": 6.09, "volume_Å3_per_atom": 26.11, "magnetic_order": "none", "dimensions_of_bonding": 3, "is_polar": false, "nearest_neighbours_Å": {"Y–Pd": 2.7, "Y–In": 3.49}, "neighbours": {"Y": "3 Pd (1 at 2.70 and 2 at 3.04 Å), 1 In at 3.49 Å and 9 Y (1 at 3.65, 4 at 3.68 and 4 at 3.75 Å) [1 more Pd at 3.55 Å]", "Pd": "6 Y (2 at 2.70 and 4 at 3.04 Å) and 1 Pd at 2.72 Å", "In": "12 Y at 3.49 Å [icosahedron]"}, "lowest_mixture_of_other_formulas": [{"formula": "YPd", "space_group": "Cmcm", "share_of_atoms": 0.404, "formation_energy_eV_per_atom": -0.921, "structure_is_from": "the Materials Project"}, {"formula": "Y14Pd3In3", "space_group": "P4_2/nmc", "share_of_atoms": 0.351, "formation_energy_eV_per_atom": -0.533, "structure_is_by_analogy": true}, {"formula": "Y3Pd", "space_group": "Pnma", "share_of_atoms": 0.246, "formation_energy_eV_per_atom": -0.481, "structure_is_from": "the Materials Project"}], "energy_above_that_mixture_meV_per_atom": 16}, "notes_on_the_results": {"notes": ["The relaxed crystal is itself among the listed phases, one from Alexandria.", "No lower state came from starting with parallel or opposed spins."]}, "run_times": {"relaxation_and_ground_state": ["The learned potential PET-MAD, first guess at the structure, which DFT may not use (19 atoms): 16 s on 4 vCPUs (AMD EPYC).", "r²SCAN single point, 6 runs (19 atoms): from 14 s (4×4×4 k-mesh, light settings) to 54 s (4×4×4 k-mesh, spin-polarised, light settings) on 4 vCPUs (Intel Xeon), summing to 3.3 min.", "r²SCAN single point, 10 runs: from 8 s (19 atoms, 6×6×6 k-mesh) to 45 s (19 atoms, 4×4×4 k-mesh, spin-polarised, light settings) on 16 vCPUs, summing to 3.8 min.", "r²SCAN relaxation (19 atoms, 5×5×5 k-mesh, 4 steps): 11 s on 16 vCPUs (AMD EPYC).", "r²SCAN single point with band energies (19 atoms, 5×5×5 k-mesh, bands at 35 k-points): 14 s on 16 vCPUs (AMD EPYC).", "Together these used 82 vCPU-minutes."]}}